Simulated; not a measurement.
{"formula": "SrAg2Sn2", "space_group": "C2/m", "property": "relaxed structure and formation energy", "method": {"name": "r²SCAN", "program": "dft", "known_error": "On alloys and other crystals with few anions or none in our tests, it missed measured formation enthalpies by 0.05 eV per atom and volumes by 1.5% on average. Its competing phases and elements may have used any of our builds. Put on one zero, their energies agreed within 0.13 meV per atom in nine of ten, but about one magnetic run in fifty ended in another state."}, "notes": ["A learned potential took the relaxation's first steps, and DFT finished it. No distortion of lower symmetry was looked for, except any that an order of spins or orbitals brings, so the crystal may be unstable against one.", "The values with spin–orbit coupling rest on a further run, with no atom moved. All the others leave it out.", "The hull is built from a list of measured and predicted phases of these elements, in the same method. Most of those were relaxed by a learned potential and then loosely by DFT, which in a few left the potential's cell as it was.", "In our tests the cohesive energies of 22 transition metals missed by 0.4 eV per atom on average, and a compound carries its elements' errors in proportion.", "The states at the Fermi level are averaged over about 0.1 eV.", "The formation energy is relative to fcc Sr (ferromagnetic in r²SCAN, unlike the real metal; the moments lower that metal by about 8 meV per Sr atom), fcc Ag and grey Sn.", "r²SCAN puts grey tin, the reference for Sn, about 0.1 eV per atom too far below white tin, the metal (against the real difference in Mehl et al., arXiv:2010.07168). So a metal's formation energy can be about 0.1 eV too high for each Sn atom, as our fit to measured intermetallics also finds, with a wide scatter. That changes its energy above the hull only where elemental Sn is a competing phase."], "values": {"formation_energy_eV_per_atom": -0.381, "energy_above_hull_meV_per_atom": 0, "cohesive_energy_eV_per_atom": 3.19, "band_gap_eV": 0.0, "states_at_fermi_level_per_eV_per_atom": 0.32, "unenhanced_sommerfeld_coefficient_mJ_per_K2_per_mol_of_atoms": 0.75, "density_g_per_cm3": 7.0, "volume_Å3_per_atom": 25.67, "magnetic_order": "none", "formation_energy_with_spin_orbit_eV_per_atom": -0.381, "band_gap_with_spin_orbit_eV": 0.0, "states_at_fermi_level_with_spin_orbit_per_eV_per_atom": 0.32, "dimensions_of_bonding": 3, "is_polar": false, "nearest_neighbours_Å": {"Ag–Sn": 2.78, "Sr–Sn": 3.57}, "neighbours": {"Sr": "8 Sn (4 at 3.57 and 4 at 3.66 Å) and 8 Ag (2 at 3.61, 4 at 3.73 and 2 at 3.86 Å) [2 more Sn at 4.38 Å]", "Ag": "4 Sn (1 at 2.78, 2 at 2.79 and 1 at 2.80 Å), 2 Ag at 3.14 Å and 4 Sr (1 at 3.61, 2 at 3.73 and 1 at 3.86 Å) [2 more Ag at 3.53 Å]", "Sn": "4 Ag (1 at 2.78, 2 at 2.79 and 1 at 2.80 Å), 1 Sn at 2.83 Å and 4 Sr (2 at 3.57 and 2 at 3.66 Å) [1 more Sr at 4.38 Å]"}, "lowest_mixture_of_other_formulas": [{"formula": "SrAgSn2", "space_group": "Cmcm", "share_of_atoms": 0.8, "formation_energy_eV_per_atom": -0.459, "structure_is_by_analogy": true}, {"formula": "Ag", "share_of_atoms": 0.2}], "energy_above_that_mixture_meV_per_atom": -13}, "measured": ["Measured at an unlisted temperature, in space group I4/mmm: a = 4.670 Å and c = 11.730 Å (Zeitschrift für Naturforschung B 31, 890, 1976; COD 7209363). The relaxed volume is 0.3% larger. The relaxed crystal is less symmetric than the measured one: its cell's shape differs by strains of up to 1.7%, and its atoms are displaced by up to 0.14 Å.", "Measured on SrAg2Sn2 (I4/mmm): volume 25.58 Å³/atom (diffraction)."], "structure": {"cell": {"a": 12.424, "b": 4.698, "c": 4.717, "beta": 111.22}, "sites": [["Sr", "2a", 0, 0, 0], ["Ag", "4i", 0.2495, 0, 0.779], ["Sn", "4i", 0.378, 0, 0.3989]], "relaxed_in": "r²SCAN", "before_relaxation": {"source": "a guess, made by putting other elements into another crystal's structure, and relaxing or resizing it with learned potentials", "space_group": "C2/m", "cell": {"a": 12.229, "b": 4.65, "c": 4.868, "beta": 111.38}, "sites": [["Sr", "2a", 0, 0, 0], ["Ag", "4i", 0.2525, 0, 0.8082], ["Sn", "4i", 0.376, 0, 0.4204]]}}, "notes_on_the_results": {"notes": ["Another structure of this formula, a measured one (COD 7209363) in space group I4/mmm, is level with the crystal, and has nearly the same volume.", "No lower state came from starting with parallel spins."]}, "run_times": {"relaxation_and_ground_state": ["The learned potential PET-MAD, first guess at the structure, which DFT may not use (5 atoms): 11 s on 4 vCPUs (AMD EPYC).", "r²SCAN single point, 4 runs (5 atoms): from 10 s (75 k-points, spin-polarised) to 16 s (243 k-points, spin-polarised, light settings) on 4 vCPUs (AMD EPYC), summing to 52 s.", "r²SCAN relaxation, 3 runs (5 atoms): from 10 s (288 k-points, 3 steps) to 17 s (864 k-points, 7 steps) on 16 vCPUs (AMD EPYC), summing to 39 s.", "r²SCAN single point with band energies (5 atoms, 392 k-points, bands at 432 k-points): 10 s on 16 vCPUs (AMD EPYC).", "r²SCAN single point with density of states (5 atoms, 147 k-points, 1,176-point k-mesh for the density of states): 17 s on 4 vCPUs (AMD EPYC).", "r²SCAN+SOC single point with density of states (5 atoms, 147 k-points, 1,176-point k-mesh for the density of states): 19 s on 16 vCPUs (AMD EPYC).", "Together these used 23 vCPU-minutes."]}}